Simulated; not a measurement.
{"formula": "BeCl2", "space_group": "Ibam", "property": "point defect", "of": {"defect": "Mg on Be's site"}, "method": {"name": "r²SCAN+rVV10 supercell at one k-point, searched from several starting structures in PBEsol, corrected for its size, and set against HSE06's band edges", "program": "VASP 6.6.1, with our DFT code for the band edges and the permittivity, and pydefect 0.10.1 for the correction", "known_error": "This sort of defect wasn't checked systematically, but donors' levels deeper than 0.1 eV were 0.4 eV from measured ones on average, and anion vacancies' 0.6 eV, and localised holes were up to 0.8 eV too deep; formation energies were 0.5 eV off for Schottky and Frenkel pairs, nearly all in halides, and a like calculation of neutral oxygen vacancies was 0.8 eV off."}, "notes": ["Charges from +2 to −2 were calculated, in a supercell of 48 atoms whose images lie 10.4 Å apart. There, at one mean-value k-point, away from Γ, VASP relaxed 16 defect structures with PBEsol, and then, with r²SCAN+rVV10, the best at each charge that the defect held. A relaxation stops, often at its first step in the second functional, once it is predicted to gain under 4 meV more in the first or 8 meV in the second, and that gain is counted. One that runs out of steps may have up to 50 meV left. The size correction (after Kumagai and Oba) uses a static permittivity of 3.0 to 4.8 by axis.", "The remaining notes are on the crystal's structure and ground state.", "A real form can lie above another if it is made at high pressure or temperature. DFT can also misrank two forms, as r²SCAN puts rutile above anatase, and hcp Co above bcc.", "The gap of a halide in r²SCAN+rVV10 is typically 25 to 35% too narrow, by our tests."], "caution": "Some of these results are doubtful; see the notes after them.", "structure": {"cell": {"a": 5.155, "b": 9.693, "c": 5.204}, "sites": [["Be", "4a", 0, 0, 0.25], ["Cl", "8j", 0.2129, 0.1135, 0]], "relaxed_in": "r²SCAN+rVV10", "starting_structure": "a measured one from the Crystallography Open Database"}, "values": {"host_band_gap_eV": 7.85, "stable_charges": [1, 0, -1], "transition_levels": [{"charges": "+1/0", "above_valence_band_eV": 1.18, "below_conduction_band_eV": 6.67, "kind": "hole localised at the defect"}, {"charges": "0/-1", "above_valence_band_eV": 7.54, "below_conduction_band_eV": 0.31}], "formation_energy_with_fermi_level_at_valence_band_top_eV": {"+1": -0.42, "0": 0.76, "-1": 8.3, "-2": 16.55}, "formation_energy_with_fermi_level_in_mid_gap_eV": 0.76, "growth_for_these_energies": {"favours_the_defect": "most", "chemical_potentials_from_elements_at_0_K_eV": {"Mg": -1.61, "Be": 0.0}, "in_equilibrium_with": ["solid MgCl₂ from the Materials Project"]}, "unpaired_electrons": {"+1": 1, "0": 0, "-1": 1}, "capture_of_a_carrier": {"charge_before": 1, "captures": "electron", "zero_phonon_line_eV": 6.67, "relaxation_energy_eV": 1.77, "mean_phonon_energy_meV": null, "huang_rhys_factor": null, "classical_barrier_to_nonradiative_capture_eV": null, "emission_peak_if_radiative_eV": 4.9, "emission_width_at_300_K_eV": 0.77}}, "ground_state": {"method": "r²SCAN+rVV10", "program": "our DFT code", "energy_above_hull_meV_per_atom": 16, "magnetic_order": "none"}, "notes_on_the_results": {"notes": ["Aligned by the mean electrostatic potential, HSE06's valence-band top lies 0.63 eV below r²SCAN+rVV10's, and its conduction-band bottom 0.21 eV above r²SCAN+rVV10's, whose gap is 7.01 eV with the supercell's settings. Unless it is said below, a deep level stays put while those edges move, so its depth changes by that edge's shift.", "At the level (+1/0) the hole is localised on a pair of Cl that were 3.89 Å apart. Its energy is taken from the orbital that it empties, in the distorted cell with that orbital filled, since r²SCAN would spread it out, and moves with the valence-band top from r²SCAN to HSE06.", "At a charge of 0, it has 4 Cl at 2.27 Å and 2 Be at 2.73 Å, where Be had 4 Cl at 2.03 Å and 2 Be at 2.60 Å. At a charge of −1, with one unpaired electron and 49% of the atoms' spin on one Mg, it has 4 Cl at 2.44 to 2.58 Å and 1 Be at 2.79 Å, where Be had 4 Cl at 2.03 Å and 1 Be at 2.60 Å, and lies 1.0 Å off the site, and one Cl atom has moved 1.0 Å away from the defect's site. At a charge of +1 the defect has the localised hole. It is shared by two Cl, which close from 3.89 to 2.78 Å and hold 64% and 31% of its orbital.", "At a charge of −2 it or the atoms near it can rearrange, but the best such structure that was found misses being stable by 0.40 eV where it comes nearest: it has 2 Cl at 2.36 to 2.71 Å and 1 Be at 2.37 Å, where Be had 4 Cl at 2.03 Å (of which 2 Cl are now 3.12 to 3.26 Å away), and lies 1.4 Å off the site, and one Cl atom has moved 1.4 Å away from the defect's site.", "At a charge of +1 the defect can capture an electron from the conduction-band bottom, which frees 6.67 eV. The atoms then rearrange, by 11.9 amu^½ Å in mass-weighted distance, and give 1.77 eV to phonons, so the emission peaks at 4.90 eV. Of that relaxation, 0.21 eV is the correction for the cell's size, mostly for the ions' polarisation beyond it. The motion and its forces are only those within the cell. An atom moves by 1.5 Å or more, so that distance is too long if a like site lies nearer. By the forces that set off that motion, the phonons' mean energy is 36 meV, and so the Huang–Rhys factor is 49. That makes the band 0.59 eV wide at half its height in the cold, and 0.77 eV at 300 K. The two states' parabolas cross 3.4 eV up, which is the classical barrier to capture without light. Any error in HSE06's gap passes into these energies. One pair of parabolas doesn't describe so long a move, so the phonons' energy, the Huang–Rhys factor and the barrier can't be trusted. The electron is taken from its band's edge, though by this method it first traps itself in this crystal, by 0.83 eV, which would lower the zero-phonon line by as much. In our tests in GaN, this method's emission peaks were 0.15 to 0.9 eV too low.", "By this method a hole also traps itself in the perfect crystal, by 0.55 eV, so no more than the rest of its depth binds it to the defect.", "Cl₂ is taken as no richer than at 1000 K and 1 bar, and all else is at 0 K. With the Fermi level less than 0.42 eV above the valence-band top its energy is below zero, so it would form until it had pushed the Fermi level back.", "The size correction reaches 2.1 eV, so the energy at a charge of −2 is less sure. By this method, the last electron at a charge of −1 is bound hardly more deeply, if at all, than one that traps itself in the perfect crystal, which gains 0.83 eV with its self-interaction avoided. So it may belong or pass to the host, and that charge may not be stable. An electron that might trap itself beside it wasn't sought. Only the nearest neighbours are listed, so longer bonds may be left out. HSE06 often makes so wide a gap too narrow, by a few tenths of an eV or, in the widest, by over 2 eV, so levels may lie further from one edge or both than is given, and one just inside the true gap may be missed. The edges' error also passes into the formation energies of charged states, and of those with a shallow or localised carrier.", "The remaining notes are on the crystal's structure and ground state.", "The crystal lies 16 meV per atom above another structure of this formula, a measured one (COD 1526854) in space group I4_1/acd."]}, "run_times": {"this_property": ["Our DFT code, r²SCAN single point, 2 runs (6 atoms): 5 s (75 k-points) and 6 s (300 k-points) on 4 vCPUs (AMD EPYC).", "Our DFT code, r²SCAN single point with band energies, 2 runs (6 atoms, 75 k-points): 5 s (bands at 11 k-points) and 6 s (bands at 96 k-points) on 4 vCPUs (AMD EPYC).", "Our DFT code, HSE06 single point with band energies (6 atoms, 48 k-points, bands at 2 k-points): 14 s on 16 vCPUs (Intel Xeon).", "Our DFT code, r²SCAN single point with band energies (6 atoms, 128 k-points, bands at 4 k-points): 6 s on 4 vCPUs (Intel Xeon).", "Our DFT code, r²SCAN DFPT Γ-point phonons, permittivity and Born charges with their ground state (6 atoms, 75 k-points, further k-points of its own for the field's response): 11 s on 4 vCPUs (AMD EPYC).", "pydefect, finite-size charge corrections, 19 runs: 2 to 3 s each on 4 vCPUs, summing to 45 s.", "Its runs, timed or not, include those on the perfect crystal, and any on an element, but not those behind its hull of competing phases."]}}